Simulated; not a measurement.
{"material": "amorphous Fe₆₇P₁₈B₁₅", "nominal_atomic_percent": {"B": 15.0, "Fe": 67.0, "P": 18.0}, "how_its_cells_were_made": "The learned potential PET-OMat-S 1.0 cooled 4 melts of about 100 atoms (starting temperature 2200 to 2400 K) at 61 to 66 K/ps, with its pressure corrected to DFT's, to 45% of their starting temperature, and then to 300 K in a few ps. VASP, in r²SCAN at one k-point, with collinear spin from a ferromagnetic start, then relaxed each glass's atoms and volume at 0 K. So fast a quench leaves more disorder than a real glass has, and the composition may really crystallise or unmix.", "cell": "Number 2 of 4. One cell's values scatter about the glass's.", "atoms_in_the_cell": {"B": 15, "Fe": 69, "P": 19}, "structure": {"method": "A learned potential's quench, relaxed in r²SCAN by VASP.", "cubic_cell_side_angstrom": 10.376, "positions_angstrom": {"B": [[6.03, 5.04, 4.27], [1.03, 7.39, 2.92], [0.5, 1.58, 8.79], [10.25, 0.29, 3.95], [2.94, 0.22, 7.16], [1.02, 6.17, 1.59], [1.99, 8.75, 3.34], [5.46, 2.03, 6.66], [8.19, 2.09, 3.71], [7.92, 2.41, 8.87], [3.42, 0.21, 0.02], [8.08, 7.28, 0.41], [8.55, 8.34, 3.63], [4.3, 1.27, 7.68], [0.59, 2.43, 1.38]], "Fe": [[7.93, 3.23, 1.98], [7.02, 7.97, 2.05], [2.34, 9.24, 9.23], [4.8, 1.72, 9.88], [2.96, 8.6, 6.87], [7.67, 6.46, 4.1], [5.8, 2.92, 3.55], [4.13, 7.98, 0.09], [1.71, 3.34, 4.63], [10.08, 4.52, 1.25], [1.01, 3.35, 9.7], [9.52, 2.47, 7.57], [1.22, 8.09, 0.76], [1.99, 4.18, 1.78], [3.77, 4.87, 3.95], [8.05, 0.0, 3.85], [4.46, 3.31, 7.95], [8.91, 5.3, 6.69], [9.91, 6.5, 10.16], [9.51, 9.3, 5.38], [4.44, 3.66, 1.34], [5.44, 10.1, 0.82], [3.8, 9.36, 4.13], [1.01, 7.27, 8.22], [2.56, 7.2, 4.76], [4.25, 5.38, 9.51], [4.64, 9.81, 8.74], [8.82, 4.38, 8.98], [4.01, 5.97, 6.74], [6.93, 8.91, 9.74], [6.52, 3.58, 9.88], [6.3, 6.43, 10.3], [1.27, 5.59, 6.14], [6.67, 8.64, 4.77], [9.11, 9.04, 0.58], [9.43, 7.06, 2.16], [7.07, 9.14, 7.22], [9.36, 1.09, 2.09], [7.83, 3.91, 4.72], [6.45, 6.02, 6.13], [7.1, 3.51, 7.27], [4.42, 0.99, 2.54], [10.08, 3.12, 3.3], [2.76, 9.7, 1.69], [7.05, 1.63, 5.51], [1.09, 5.43, 3.57], [5.01, 10.22, 6.29], [5.3, 3.85, 5.71], [9.7, 1.59, 5.22], [6.43, 5.23, 2.3], [3.63, 1.62, 5.2], [1.61, 2.14, 6.83], [0.71, 10.28, 7.5], [0.12, 9.26, 2.69], [1.52, 1.19, 3.03], [1.69, 10.17, 5.15], [10.04, 7.08, 4.62], [8.05, 7.01, 8.53], [7.39, 1.14, 0.11], [6.5, 1.08, 8.16], [5.14, 6.89, 3.86], [9.03, 0.34, 8.96], [1.95, 5.7, 10.17], [9.4, 2.37, 10.31], [0.85, 0.47, 0.26], [2.59, 1.38, 8.87], [2.63, 1.91, 0.98], [5.37, 7.56, 8.17], [2.97, 7.04, 2.29]], "P": [[5.99, 5.24, 8.19], [4.53, 5.88, 1.31], [0.4, 5.15, 8.35], [8.31, 7.47, 6.18], [0.05, 8.88, 9.24], [3.27, 2.77, 3.09], [3.12, 7.09, 8.61], [4.77, 8.52, 2.28], [3.19, 3.53, 9.83], [0.89, 8.09, 6.2], [4.78, 7.92, 5.84], [9.19, 5.13, 3.3], [6.02, 2.18, 1.41], [7.57, 10.08, 1.73], [5.77, 0.37, 4.18], [8.63, 0.42, 6.77], [3.08, 4.01, 6.25], [10.17, 3.71, 5.71], [8.03, 5.12, 0.52]]}}, "density": {"method": "The volume that VASP's r²SCAN gave after the learned potential's quench.", "known_error": "Against 31 measured amorphous metals it was 3% high on average, and its root-mean-square error in a change was 9%.", "g_per_cm3": 6.84}}